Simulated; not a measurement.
{"formula": "C4H8Cl2NpO3", "space_group": "C2/c", "property": "orbital make-up of the electronic states", "method": {"name": "r²SCAN+rVV10, with Löwdin's projections of the states", "program": "our DFT code", "known_error": "In our tests on 61 crystals, our DFT code and VASP agreed within 0.05 eV on a centre and 1 point on a share nine times in ten, but another choice of orbitals often changes a share by 10 to 60% of itself, and typically moves a centre by 0.1 eV, or by 0.3 for an early metal's d and 0.7 for a metal's p."}, "notes": ["Our DFT code projects the states on free atoms' orbitals, made orthogonal by Löwdin's method, and our own script averages over energy, so counts and shares are approximate.", "A shell's centre is the mean energy of the middle 80% of its filled states, over all its element's atoms, and its marks are the means around their 10% and 90% points. Its count includes its share of the bonds, so a formally empty shell has one too.", "What a shell has below the lowest energy that is counted, as in the 2s bands of N, O and F, is left out, so its count can be short.", "Energies are from the valence-band top, and states are counted down to −12 eV. A shell may have gaps between its marks, so its centre is a mean and needn't be a level. Weight in a distant band can pull a mark far out, and the centre too.", "In reality the 5f states of Np are much changed by spin–orbit coupling and by correlation, which are left out, so their figures are only a rough guide.", "The shares of the highest filled and the lowest empty state are means over any states that are degenerate with them. Those within 0.3 eV can differ, since a flatter band nearby can outweigh that state.", "The rest of the states lies in shells that aren't named, such as most elements' outer s, or in no orbital, as between the atoms. Most metals' empty p shells aren't projected on, so their neighbours' counts and shares take in part of that weight.", "The d shell of Np is wide enough to take in part of the neighbours' states, so its weight in the filled states can be too high.", "The remaining notes are on the crystal's structure and ground state.", "A partly filled 5f shell has several states in r²SCAN, and a calculation can end in one that is up to 0.1 eV per atom above the lowest, with another gap and another ranking of the magnetic orders.", "The ground state's moments on neptunium are the spins alone, without the orbital moments that spin–orbit coupling brings. The real moments on neptunium, and their order, may be quite different, or they may vanish.", "r²SCAN puts the filled 5f levels of neptunium too high and the empty ones too low, so the real gap may be much wider than r²SCAN's.", "With spin–orbit coupling a gap in r²SCAN+rVV10 is usually too narrow, so it needn't be nearer the real one than the gap without.", "r²SCAN+rVV10 can choose the wrong magnetic order, or give one to a crystal that really has none."], "caution": "The crystal's structure or ground state is in some doubt; see the notes after the results.", "structure": {"cell": {"a": 10.532, "b": 9.938, "c": 8.681, "beta": 110.82}, "sites": [["Np", "4e", 0, 0.0586, 0.25], ["H", "8f", 0.0752, 0.4676, 0.9368], ["H", "8f", 0.1358, 0.4033, 0.786], ["H", "8f", 0.1582, 0.3712, 0.1881], ["H", "8f", 0.1972, 0.3375, 0.4016], ["C", "8f", 0.0731, 0.4812, 0.8112], ["C", "8f", 0.1217, 0.379, 0.2909], ["O", "4e", 0, 0.2946, 0.25], ["O", "8f", 0.1772, 0.0614, 0.3275], ["Cl", "8f", 0, 0.158, 0.5549]], "relaxed_in": "r²SCAN+rVV10", "starting_structure": "a measured one from the Crystallography Open Database"}, "values": {"filled_shells": {"Np 6d": {"electrons_per_atom": 1.7, "centre_eV": -3.53, "lower_mark_eV": -4.6, "upper_mark_eV": -2.4}, "Np 5f": {"electrons_per_atom": 3.8, "centre_eV": -1.83, "lower_mark_eV": -3.3, "upper_mark_eV": 0.0}, "H 1s": {"electrons_per_atom": 0.7, "centre_eV": -4.56, "lower_mark_eV": -9.2, "upper_mark_eV": -1.4}, "C 2p": {"electrons_per_atom": 2.9, "centre_eV": -4.17, "lower_mark_eV": -8.0, "upper_mark_eV": -1.9}, "O 2p": {"electrons_per_atom": 4.2, "centre_eV": -3.47, "lower_mark_eV": -6.4, "upper_mark_eV": -1.3}, "Cl 3p": {"electrons_per_atom": 5.3, "centre_eV": -1.76, "lower_mark_eV": -3.1, "upper_mark_eV": -1.0}}, "shares_within_0.3_eV_of_the_valence_band_top_percent": {"Np 5f": 95, "Cl 3p": 4}, "shares_within_0.3_eV_of_the_conduction_band_bottom_percent": {"Np 5f": 86, "Cl 3p": 7, "O 2p": 4, "Np 6d": 1, "the rest": 1}, "shares_of_the_highest_filled_state_percent": {"Np 5f": 94, "Cl 3p": 4}, "shares_of_the_lowest_empty_state_percent": {"Np 5f": 90, "Cl 3p": 5, "O 2p": 1, "Np 6d": 1, "the rest": 1}}, "ground_state": {"method": "r²SCAN+rVV10", "program": "our DFT code", "energy_above_hull_meV_per_atom": 171, "magnetic_order": "antiferromagnetic", "kind_of_order_is_decided_in_this_method": false}, "notes_on_the_results": {"notes": ["The remaining notes are on the crystal's structure and ground state.", "Its volume ends 6% smaller than in the measured structure from which it began. The calculation leaves out thermal and zero-point expansion.", "The magnetic order is undecided, since the lowest states are too close to rank with confidence.", "The gap depends on the order: in r²SCAN+rVV10 and on the same k-points, another state, with a net moment of 1.0 μB per formula unit, has a gap that is 0.15 eV narrower."]}, "run_times": {"this_property": ["Our DFT code, r²SCAN+rVV10 single point with density of states (36 atoms, 48 k-points, 448-point k-mesh for the density of states, spin-polarised): 3.2 min on 16 vCPUs (AMD EPYC)."]}}